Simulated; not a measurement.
{"formula": "La2PtAg", "space_group": "P4/mmm", "property": "electric field gradients and quadrupole couplings", "method": {"name": "r²SCAN", "program": "dft", "known_error": "These runs use's own PAW data, which differ from the ground state's."}, "notes": ["The gradients are for atoms at rest. Vzz is the tensor's principal value of largest size. A coupling is the size of eQVzz/h, for the isotope's tabulated quadrupole moment Q (Stone, IAEA, INDC(NDS)-0833, 2021).", "Spin–orbit coupling is left out, which can move the gradients at and beside Pt. In our tests it moved some heavy elements' by next to nothing, and Bi's in Bi₂Se₃ by over half.", "We haven't compared a gradient at Pt with measurement, so the known error doesn't cover it."], "caution": "Some of these results are doubtful; see the notes after them.", "structure": {"cell": {"a": 3.722, "c": 7.52}, "sites": [["La", "2g", 0, 0, 0.2309], ["Pt", "1c", 0.5, 0.5, 0], ["Ag", "1d", 0.5, 0.5, 0.5]], "relaxed_in": "r²SCAN", "starting_structure": "a calculated one from the Alexandria database"}, "values": {"sites": {"La": {"Vzz_1e21_V_per_m2": 0.52, "asymmetry": 0.0, "isotope": "139La", "quadrupole_coupling_size_MHz": 2.58, "highest_NQR_line_MHz": 0.553}, "Pt": {"Vzz_1e21_V_per_m2": -5.23, "asymmetry": 0.0, "Vzz_axis": "along c"}, "Ag": {"Vzz_1e21_V_per_m2": 2.09, "asymmetry": 0.0}}}, "ground_state": {"method": "r²SCAN", "program": "dft", "energy_above_hull_meV_per_atom": 79, "magnetic_order": "none"}, "notes_on_the_results": {"notes": ["By Löwdin's projections in the DFT code, Pt's d orbitals hold 9.00 electrons, and dxy + dx²−y² − (dxz + dyz)/2 − dz² is +0.01, with z along the axis of Vzz. These counts move charge from anions to cations, so they compare only between sites with like neighbours, and to about 0.03 electron. A positive imbalance makes Vzz more positive, but uneven p orbitals, which aren't counted, often outweigh it.", "The gradient at Pt is what is left of large parts that cancel.", "At La and Ag, a coarser mesh of k-points may change the gradient by up to a quarter, or by 0.04 × 10²¹ V/m² where it is small.", "The remaining notes are on the crystal's structure and ground state.", "The crystal lies 79 meV per atom above another structure of this formula, one built by analogy with a form of La₂CoAg, in space group P2_1/m."]}, "run_times": {"this_property": ["r²SCAN single point with electric field gradients (4 atoms, 9,702 k-points): 77 s on 4 vCPUs (Intel Xeon).", "r²SCAN single point with electric field gradients on a coarser k-mesh as a check (4 atoms, 3,872 k-points): 1.8 min on 4 vCPUs (Intel Xeon).", "r²SCAN single point (4 atoms, 1,944 k-points): 38 s on 4 vCPUs (Intel Xeon).", "Together these used 15 vCPU-minutes."]}}